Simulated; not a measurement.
{"film": "amorphous InGaZnO₄", "defect": "two H in an oxygen vacancy", "method": "Plane-wave PAW DFT in VASP 6.6.1, with the potentials In_d, Ga_d_GW, Zn, O and H, at 450 eV, in a periodic amorphous cell of about 72 metal atoms, made self-consistent at the one k-point (¼, ¼, ¼). Each run begins with a rough one in PBEsol, which in a charged cell gives a BRMIX warning, as it starts from neutral atoms. Every run is a single point at a structure that r²SCAN relaxed in our DFT code, in a cell that a learned potential had quenched. A defect's structure is a minimum from a search about one site. It needn't be the lowest there, nor its charge the stable one. The cell has one defect for about 100 O, and a uniform background cancels any charge. Its O are matched to the perfect film's by the least movement, which also names any vacant site, and a distance from the defect is from the nearest of that site and its H. r²SCAN and LAK are meta-GGAs, and HSE06 is a screened hybrid. A shift is a core electron's binding energy, as XPS sees it, less its element's mean in the perfect cell. An initial-state shift has no hole, and is that of the depth of r²SCAN's 1s level, for the metals too. A shift with the hole comes from the cost in total energy of taking an electron from one atom's O 1s, In 3d, Ga 2p or Zn 2p shell and out of the cell, while the valence electrons relax, without spin, and the atoms and the other core electrons are held. That cost less the 1s level's depth is set against its mean over eight O, or two atoms of that metal, drawn at random from the perfect cell, and the difference is added to the initial-state shift. A defect's cell is aligned with the perfect one on the levels of the half of the atoms that lie furthest from the defect. The atoms described are any hydroxyl's O, the nearest metal to any H on metal and, where electrons are trapped, the nearby metal or pair of metals whose spheres gain most s electrons in r²SCAN. Beside an H, those must also match the metals that hold the electrons in our DFT code. If that leaves no O or no metal, the most changed one is added, which is that within 4 Å whose 1s level the defect moves most, up or down. In, Ga and Zn count as bonded to O within 2.65, 2.35 and 2.5 Å, and to H within 2.45, 2.2 and 2.25, and H to O within 1.3.", "film's_making": "The film is modelled by 8 cubic, periodic and stoichiometric cells of 168 atoms, with no surface and no hydrogen of their own. A learned potential cooled each from a melt, at 10 K/ps from 1,900 to 700 K, at no pressure. r²SCAN relaxed the cells to zero pressure, though a cube keeps a shear stress of about 1 GPa, and aged them: it put a vacancy (neutral, and +2) or a proton at each O, or a hydride beside each metal atom, relaxed, undid that and relaxed again, and kept any form that was over 0.04 eV lower with no O–O or metal–metal bond. A wider search can still find lower ones. A sputtered or ALD film isn't made so, and its structure may differ.", "known_errors": "An initial-state shift can have the wrong sign beside a defect: in our first 450 or so defects, r²SCAN's hole added 0.4 to 1.0 eV at a hydroxyl, and took 0.3 to 1.0 eV from a metal with trapped electrons, 0.2 ± 0.1 from a hydride's metal and 0.1 ± 0.2 from an O beside a vacancy. Beside a charged defect that was alone, with no free carriers, the shifts would be roughly 0.2 eV higher for each positive charge and lower for each negative one, which can be 100% of them, and that isn't added. The few drawn atoms leave the zero of the shifts with a hole unsure by about 0.04 eV, or 8% of a shift of 0.5 eV. In five defects' cells, a cutoff of 600 eV or four k-points moved r²SCAN's shifts by at most 0.01 eV, or 2% of their mean size. Between gases, such shifts were within about 5% of those of PySCF with all electrons, though each metal had only two or three gases. No larger cell was tried, and no second code has repeated a film.", "lab_check": "Against hydroxyls' measured O 1s shifts in eight crystalline hydroxides and oxyhydroxides, r²SCAN's were 14% (0.16 eV) off on average, mostly too small, which passes our bar of 25%. LAK's and HSE06's were 12% off. In amorphous InGaZnO₄, ZnGa₂O₄ and ZnAl₂O₄, seven separations of O 1s from a metal's line, less the same in that metal's own oxide, were 92% (0.23 eV) off in r²SCAN, which misses that bar, though the sources themselves scatter by 0.1 to 0.3 eV. The shifts of metal–metal bonds in GaSe and InSe had the right sign and were 33% too small, but are too few for a test. No shift at a vacancy or a hydride was checked.", "series": "XPS shifts: pairs of H in oxygen vacancies in amorphous InGaZnO₄", "cell": {"name": "cell 8, site 155", "atoms_with_no_defect": "In24 Ga24 Zn24 O96", "side_Å": 12.92, "film's_density_g/cm³": 5.84}, "charge": "0", "hydrogen_is": "two H on metals", "metals_about_the_vacant_site_in_the_perfect_film": "In3Zn", "atoms_within_4_Å_of_the_defect_or_described_below,_by_their_numbers_in_this_cell,_xyz_in_Å": "the vacant site: -0.19 0.94 -1.95; H 167: 0.00 0.00 0.00; H 168: 0.17 0.85 -2.39; Zn 65: -0.96 1.34 0.23; In 23: 1.51 -0.33 -2.27; In 10: 0.45 -1.04 1.59; In 21: -0.83 1.82 -4.02; In 8: -2.33 -0.20 -1.97; O 118: -1.58 -0.19 -4.10; O 108: -2.72 0.40 -0.03; O 115: -2.61 1.88 -2.86; O 160: -0.89 -1.74 -2.21; O 112: 1.67 0.55 2.16; O 89: 1.79 2.33 -0.52; O 104: -1.07 1.50 2.17; O 150: -0.28 3.61 -2.98; O 96: -1.40 3.10 -0.44; O 91: 0.02 -2.88 0.51; Zn 67: 0.39 3.64 -0.98; O 155: 0.94 1.46 -5.17; O 154: 2.46 -1.42 -0.87; O 106: 3.15 0.68 -3.09; O 102: 1.36 -1.67 -3.95; Ga 31: -0.55 -1.80 -4.17; O 142: -1.40 -1.48 2.61; Ga 41: 2.41 1.98 1.16; Zn 68: 3.12 2.42 -1.92; Ga 30: 2.75 1.61 -4.65; O 86: 2.56 3.24 -3.59; Zn 69: -2.46 3.77 -2.06; In 18: -2.73 0.32 2.40; O 90: 2.31 -2.14 1.97; Zn 71: 0.39 1.96 3.27; Ga 46: 1.12 4.32 -3.95; In 15: 2.16 -3.34 0.06; In 12: -1.18 -3.58 -1.30", "about_this_form": ["The film doesn't go back once this defect is undone, so its changes include a lasting rearrangement."], "atoms": [{"line": "O 1s of atom 104", "is": "the most changed O within 4 Å", "neighbours_(and_how_many_O_each_metal_has)": "Zn at 1.89 Å (5 O), Zn at 1.95 Å (3 O), In at 2.05 Å (6 O)", "from_the_defect_Å": 2.84, "in_the_perfect_film": "Zn at 1.87 Å (4 O), In at 2.07 Å (6 O), Zn at 2.17 Å (5 O), In at 2.30 Å (6 O)", "moved_from_there_Å": 0.52, "initial-state_shift_in_r²SCAN_eV": -0.39, "of_which_the_change_from_the_perfect_film_eV": -0.5, "shift_with_the_hole_eV": {"r²SCAN": -0.56, "LAK": -0.58, "HSE06": -0.61}}, {"line": "Zn 2p of atom 65", "is": "the nearest metal to an H on metal", "neighbours": "O at 1.94, 1.95 and 2.02 Å; H at 1.66 Å; nearest metal Zn at 2.93 Å", "from_the_defect_Å": 1.66, "in_the_perfect_film": "O at 1.97, 2.04, 2.06, 2.16 and 2.17 Å; nearest metal Zn at 2.86 Å", "moved_from_there_Å": 0.28, "initial-state_shift_in_r²SCAN_eV": 0.56, "of_which_the_change_from_the_perfect_film_eV": 0.55, "shift_with_the_hole_eV": {"r²SCAN": 0.16, "LAK": 0.14, "HSE06": 0.16}}, {"line": "In 3d of atom 23", "is": "the nearest metal to an H on metal", "neighbours": "O at 2.01, 2.10 and 2.15 Å; H at 1.78 Å; nearest metal Ga at 3.17 Å", "from_the_defect_Å": 1.78, "in_the_perfect_film": "O at 2.00, 2.06, 2.13 and 2.22 Å; nearest metal Ga at 3.20 Å", "moved_from_there_Å": 0.19, "initial-state_shift_in_r²SCAN_eV": 0.3, "of_which_the_change_from_the_perfect_film_eV": 0.38, "shift_with_the_hole_eV": {"r²SCAN": 0.13, "LAK": 0.11, "HSE06": 0.15}}], "other_atoms_within_4_Å": {"columns": "the atom (and its neighbours), its distance from the defect in Å, its initial-state shift in r²SCAN, and the change in that from the perfect film, in eV", "rows": ["In 10 (4 O and 1 H, was 6 O) 1.95 0.36 0.05", "In 21 (5 O and 1 H, was 6 O) 2.14 0.11 0.43", "In 8 (5 O, was 6 O) 2.42 0.37 0.46", "O 118 (In2Ga2) 2.66 0.24 0.26", "O 108 (In2Zn2) 2.75 -0.06 0.03", "O 115 (In3Zn) 2.76 0.19 0.32", "O 160 (In2Ga) 2.78 0.10 0.28", "O 112 (In2GaZn, was InGaZn) 2.78 -0.11 -0.16", "O 89 (GaZn2, was GaZn3) 2.81 0.21 -0.23", "O 150 (InGaZn2) 2.86 0.28 0.08", "O 96 (Zn4) 2.90 0.12 0.12", "O 91 (In4) 2.92 -0.17 0.19", "Zn 67 (4 O) 2.94 0.08 -0.07", "O 155 (In2Ga2) 2.94 0.12 0.00", "O 154 (In2Zn) 2.97 -0.26 0.36", "O 106 (InGaZn) 3.06 -0.41 -0.02", "O 102 (In2GaZn) 3.19 0.46 0.22", "Ga 31 (5 O) 3.27 0.44 0.15", "O 142 (In4) 3.32 0.27 0.26", "Ga 41 (4 O) 3.32 -0.09 -0.17", "Zn 68 (4 O) 3.38 -0.54 -0.03", "Ga 30 (5 O) 3.51 -0.14 -0.05", "O 86 (Ga2Zn) 3.58 -0.58 0.01", "Zn 69 (5 O) 3.64 0.19 0.03", "In 18 (6 O) 3.65 0.09 -0.01", "O 90 (In4) 3.72 -0.13 -0.42", "Zn 71 (5 O, was 4 O) 3.83 0.01 -0.44", "Ga 46 (4 O) 3.92 0.00 0.02", "In 15 (6 O) 3.98 -0.25 0.31", "In 12 (6 O) 3.99 0.25 0.11"]}, "initial-state_shifts_in_r²SCAN_of_the_cell's_95_O": {"mean_change_from_the_perfect_film_of_the_17_within_4_Å_eV": 0.05, "greatest_eV": {"here": 1.0, "at_the_same_sites_in_the_perfect_film": 0.99}, "number_over_+0.8_eV": {"here": 1, "at_the_same_sites_in_the_perfect_film": 1}}, "mean_seconds_for_one_hole_on_16_vCPUs,_with_the_last_two_starting_from_r²SCAN's_orbitals": {"the start in PBEsol": 263, "r²SCAN": 339, "LAK": 412, "HSE06": 2436}, "run_times": ["r²SCAN ground state, with core levels and field gradients, in VASP, 2 runs (168 to 169 atoms): 492 to 811 s each on 16 vCPUs (AMD EPYC, Intel Xeon).", "single points with a core hole in r²SCAN, then LAK, then HSE06, in VASP, 3 runs (169 atoms): 2,875 to 3,825 s each on 16 vCPUs (Intel Xeon).", "LAK ground state, with core levels and field gradients, in VASP (169 atoms): 838 s on 16 vCPUs (Intel Xeon).", "HSE06 ground state, with core levels and field gradients, in VASP (169 atoms): 3,570 s on 16 vCPUs (Intel Xeon)."]}